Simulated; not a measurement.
{"film": "amorphous In–Zn oxide (In:Zn = 1:2)", "defect": "an oxygen vacancy", "method": "Plane-wave PAW DFT in VASP 6.6.1, with the potentials In_d, Ga_d_GW, Zn, O and H, at 450 eV, in a periodic amorphous cell of about 72 metal atoms, made self-consistent at the one k-point (¼, ¼, ¼). Each run begins with a rough one in PBEsol, which in a charged cell gives a BRMIX warning, as it starts from neutral atoms. Every run is a single point at a structure that r²SCAN relaxed in our DFT code, in a cell that a learned potential had quenched. A defect's structure is a minimum from a search about one site. It needn't be the lowest there, nor its charge the stable one. The cell has one defect for about 100 O, and a uniform background cancels any charge. Its O are matched to the perfect film's by the least movement, which also names any vacant site, and a distance from the defect is from the nearest of that site and its H. r²SCAN and LAK are meta-GGAs, and HSE06 is a screened hybrid. A quadrupole coupling, as NMR sees it, is C_Q = eQV_zz/h, where V_zz is the largest principal value in size of the electric field gradient at the nucleus, with the atoms at rest and no spin. η is that tensor's asymmetry, from 0 to 1, and near 1 the sign of C_Q means little. Q is 2.85783 for ²H, −25.58 for ¹⁷O, 772 for ¹¹⁵In, 107 for ⁷¹Ga and 122 for ⁶⁷Zn, in mb (Pyykkö, Mol. Phys. 116, 1328, 2018), the last good to 8%. The cores are frozen, so their polarisation is left out. The atoms described are any H, any hydroxyl's O, the nearest metal to any H on metal and, where electrons are trapped, the nearby metal or pair of metals whose spheres gain most s electrons in r²SCAN. Beside an H, those must also match the metals that hold the electrons in our DFT code. If that leaves no O or no metal, the most changed one is added, which is that within 4 Å whose 1s level the defect moves most, up or down. In, Ga and Zn count as bonded to O within 2.65, 2.35 and 2.5 Å, and to H within 2.45, 2.2 and 2.25, and H to O within 1.3.", "film's_making": "The film is modelled by 7 cubic, periodic and stoichiometric cells of 156 atoms, with no surface and no hydrogen of their own. A learned potential cooled each from a melt, at 10 K/ps from 1,900 to 700 K, at no pressure. 1 more of this film's cells was dropped for beginning to crystallise. r²SCAN relaxed the cells to zero pressure, though a cube keeps a shear stress of about 1 GPa, and aged them: it put a vacancy (neutral, and +2) or a proton at each O, or a hydride beside each metal atom, relaxed, undid that and relaxed again, and kept any form that was over 0.04 eV lower with no O–O or metal–metal bond. A wider search can still find lower ones. A sputtered or ALD film isn't made so, and its structure may differ.", "known_errors": "Against PySCF's r²SCAN with all electrons in 11 small molecules, the gradients at In, Ga and Zn were on average 10 to 12% too small with the usual potentials, and 2 to 4% with semicore ones, which free the next s and p shells. With either they were about 4% too small at O, and 3% too large at H. In four cells of amorphous InGaZnO₄, semicore potentials raised In's by 10%, Ga's by 9% and Zn's by 4%. No value here is corrected for that. In five defects' cells with the usual potentials, a cutoff of 600 eV or four k-points moved an element's in r²SCAN by under 1% on average. No larger cell was tried, and no second code has repeated a film.", "lab_check": "Against seven measured couplings of Zn, Ga and O in crystalline oxides and hydroxides, r²SCAN's median miss was 20%, which misses our bar of 15%, LAK's 20% and HSE06's 18%. r²SCAN's were 20 to 26% too small at three Ga, 43% at the one Zn, and up to 17% too large at three O. With semicore potentials, which we tried afterwards, its median miss was 18%. We found none at In or H, or in a film.", "series": "Quadrupole couplings: oxygen vacancies in amorphous In–Zn oxide (In:Zn = 1:2)", "cell": {"name": "cell 3, site 136", "atoms_with_no_defect": "In24 Zn48 O84", "side_Å": 12.44, "film's_density_g/cm³": 6.17}, "charge": "0", "metals_about_the_vacant_site_in_the_perfect_film": "In2Zn2", "atoms_within_4_Å_of_the_defect_or_described_below,_by_their_numbers_in_this_cell,_xyz_in_Å": "the vacant site: 0.00 0.00 0.00; Zn 36: -0.05 0.29 -1.68; In 20: 0.52 -2.00 0.21; In 16: 0.87 1.02 1.62; O 93: 1.86 -0.99 1.58; O 82: -1.55 1.59 -1.49; Zn 67: -2.38 1.32 0.30; O 151: -1.22 1.66 1.81; O 140: -1.56 -2.50 -0.33; O 149: 1.80 0.54 -2.50; O 103: -0.34 -1.18 -2.97; Zn 58: 2.57 1.68 -1.09; O 123: 1.13 3.00 -0.98; Zn 27: -3.06 -1.27 -0.64; O 95: 2.88 1.57 0.84; O 81: -3.25 -0.25 1.02; O 111: 1.04 -3.12 -1.50; Zn 38: -0.77 3.36 -1.28; Zn 46: 1.73 -1.57 -3.04; O 83: 0.81 0.56 3.74; O 74: 3.64 -1.12 -1.02", "about_this_form": ["In r²SCAN this form's highest filled level lies over the conduction edge or within 0.3 eV of it, so in a larger cell the band may take its electrons."], "nuclei": [{"nucleus": "¹⁷O of atom 151", "is": "the most changed O within 4 Å", "neighbours_(and_how_many_O_each_metal_has)": "Zn at 1.93 Å (4 O), Zn at 1.97 Å (4 O), Zn at 1.97 Å (4 O), In at 2.20 Å (5 O)", "from_the_defect_Å": 2.74, "in_the_perfect_film": "Zn at 1.93 Å (4 O), Zn at 1.93 Å (4 O), Zn at 1.94 Å (4 O), In at 2.22 Å (6 O)", "moved_from_there_Å": 0.12, "in_the_perfect_film_in_r²SCAN": {"C_Q_MHz": -1.7, "η": 0.48}, "C_Q_MHz": {"r²SCAN": -2.11, "LAK": -1.92, "HSE06": -2.07}, "η": {"r²SCAN": 0.91, "LAK": 0.98, "HSE06": 0.92}}, {"nucleus": "¹¹⁵In of atom 20", "is": "a metal with a share of the trapped electrons", "neighbours": "O at 2.11, 2.17, 2.20 and 2.20 Å; nearest metal Zn at 3.02 Å", "from_the_defect_Å": 2.08, "in_the_perfect_film": "O at 2.09, 2.14, 2.17, 2.18 and 2.20 Å; nearest metal In at 3.26 Å", "moved_from_there_Å": 0.08, "s_electrons_gained_in_r²SCAN": 0.08, "in_the_perfect_film_in_r²SCAN": {"C_Q_MHz": 273, "η": 0.41}, "C_Q_MHz": {"r²SCAN": 224, "LAK": 225, "HSE06": 239}, "η": {"r²SCAN": 0.76, "LAK": 0.68, "HSE06": 0.73}}, {"nucleus": "¹¹⁵In of atom 16", "is": "a metal with a share of the trapped electrons", "neighbours": "O at 2.17, 2.20, 2.23, 2.24 and 2.24 Å; nearest metal Zn at 3.17 Å", "from_the_defect_Å": 2.1, "in_the_perfect_film": "O at 2.16, 2.16, 2.19, 2.22, 2.24 and 2.27 Å; nearest metal Zn at 3.11 Å", "moved_from_there_Å": 0.08, "s_electrons_gained_in_r²SCAN": 0.05, "in_the_perfect_film_in_r²SCAN": {"C_Q_MHz": 101, "η": 0.84}, "C_Q_MHz": {"r²SCAN": -138, "LAK": -133, "HSE06": -146}, "η": {"r²SCAN": 0.62, "LAK": 0.53, "HSE06": 0.55}}], "other_atoms_within_4_Å": {"columns": "the atom (and its neighbours), its distance from the defect in Å, C_Q in MHz in the perfect film in r²SCAN, the same here in r²SCAN, LAK and HSE06, and η here in r²SCAN", "rows": ["Zn 36 (3 O, was 4 O) 1.71 -15.6 20.0 19.1 19.4 0.80", "O 93 (In4) 2.63 1.80 2.23 1.95 2.23 0.37", "O 82 (InZn3) 2.67 -1.14 -2.03 -1.86 -2.07 0.47", "Zn 67 (4 O) 2.74 23.9 26.3 26.8 26.6 0.24", "O 140 (In2Zn2) 2.97 2.67 2.37 2.26 2.46 0.66", "O 149 (InZn4) 3.13 1.30 -1.69 -1.49 -1.73 0.94", "O 103 (InZn3) 3.22 -2.35 2.21 2.02 2.30 0.45", "Zn 58 (4 O) 3.25 24.8 24.5 25.0 24.7 0.14", "O 123 (In2Zn2) 3.35 -1.43 -1.37 -1.33 -1.35 0.72", "Zn 27 (4 O) 3.38 11.6 14.1 14.3 14.3 0.76", "O 95 (In2Zn2) 3.39 2.11 2.31 2.21 2.32 0.57", "O 81 (Zn4) 3.41 -3.37 -3.20 -3.04 -3.29 0.90", "O 111 (In2Zn2) 3.61 2.47 2.35 2.24 2.41 0.83", "Zn 38 (4 O) 3.68 17.6 15.9 16.2 16.2 0.40", "Zn 46 (5 O) 3.84 25.1 25.4 25.9 25.4 0.46", "O 83 (In2Zn2) 3.86 1.79 1.51 1.45 1.60 0.52", "O 74 (InZn2) 3.94 4.45 4.63 4.35 4.80 0.16"]}, "run_times": ["r²SCAN ground state, with core levels and field gradients, in VASP, 2 runs (155 to 156 atoms): 632 to 725 s each on 16 vCPUs (AMD EPYC).", "LAK ground state, with core levels and field gradients, in VASP (155 atoms): 799 s on 16 vCPUs (Intel Xeon).", "HSE06 ground state, with core levels and field gradients, in VASP (155 atoms): 2,161 s on 16 vCPUs (Intel Xeon)."]}